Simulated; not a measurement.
{"formula": "Ga27As26N", "space_group": "P1", "property": "point defect", "of": {"defect": "N on Ga's site", "site": ["Ga", "1a", 0.2599, 0.5225, 0.9256]}, "method": {"name": "r²SCAN supercell at one k-point, searched from several starting structures in PBEsol, corrected for its size, and set against HSE06's band edges", "program": "VASP 6.6.1, with our DFT code for the band edges and the permittivity, and pydefect 0.10.1 for the correction", "known_error": "This sort of defect wasn't checked systematically, but donors' levels deeper than 0.1 eV were 0.4 eV from measured ones on average, and anion vacancies' 0.6 eV; formation energies were 0.5 eV off for Schottky and Frenkel pairs, nearly all in halides, and a like calculation of neutral oxygen vacancies was 0.8 eV off."}, "notes": ["Charges from +2 to −2 were calculated, in a supercell of 108 atoms whose images lie 13.8 Å apart. There, at one mean-value k-point, away from Γ, VASP relaxed 21 defect structures with PBEsol, and then, with r²SCAN, the best at each charge that the defect held. A relaxation stops, often at its first step in the second functional, once it is predicted to gain under 4 meV more in the first or 8 meV in the second, and that gain is counted. One that runs out of steps may have up to 50 meV left. The size correction (after Kumagai and Oba) uses a static permittivity of 14.1. Of three sites it is on the one that is lowest at a charge of +2, by 0.13 and 0.17 eV in PBEsol. Its other charges were started only there, and on another site its levels may differ. Of the 27 sites that Ga has, only three were calculated.", "But for a few atoms, the crystal's cell is nearly 27 copies of a smaller one. The smaller cell's bands and phonon branches are folded into this one's zone, so a gap may be direct, or a state or mode lie at Γ, only by that folding.", "N₂ is taken as no richer than at 1000 K and 1 bar, and all else is at 0 K."], "caution": "Some of these results are doubtful; see the notes after them.", "values": {"host_band_gap_eV": 1.07, "stable_charges": [1, 0, -1, -2], "further_charges_may_be_stable": true, "transition_levels": [{"charges": "+1/0", "above_valence_band_eV": 0.21, "below_conduction_band_eV": 0.86}, {"charges": "0/-1", "above_valence_band_eV": 0.96, "below_conduction_band_eV": 0.11}, {"charges": "-1/-2", "above_valence_band_eV": 0.97, "below_conduction_band_eV": 0.1}], "formation_energy_with_fermi_level_at_valence_band_top_eV": {"+1": 5.22, "0": 5.42, "-1": 6.38, "-2": 7.36}, "formation_energy_with_fermi_level_in_mid_gap_eV": 5.42, "growth_for_these_energies": {"favours_the_defect": "most", "chemical_potentials_from_elements_at_0_K_eV": {"N": -1.03, "Ga": -0.28}, "in_equilibrium_with": ["the phases into which the crystal would decompose, in its place", "N₂ gas at 1000 K and 1 bar", "solid GaN from the Materials Project"]}, "opposite_growth": {"chemical_potentials_from_elements_at_0_K_eV": {"N": -1.31, "Ga": 0.0}, "in_equilibrium_with": ["the phases into which the crystal would decompose, in its place", "elemental Ga", "solid GaN from the Materials Project"], "adds_to_formation_energy_eV": 0.55}, "unpaired_electrons": {"+1": 1, "0": 0, "-1": 1, "-2": 0}, "capture_of_a_carrier": {"charge_before": 1, "captures": "electron", "zero_phonon_line_eV": 0.86, "relaxation_energy_eV": 0.12, "mean_phonon_energy_meV": 26, "huang_rhys_factor": 4.7, "classical_barrier_to_nonradiative_capture_eV": 1.14, "emission_peak_if_radiative_eV": 0.74, "emission_width_at_300_K_eV": 0.19}}, "structure": {"cell": {"a": 6.882, "b": 13.181, "c": 14.335, "alpha": 67.9, "beta": 85.42, "gamma": 85.01}, "sites": [["Ga", "1a", 0, 0, 0], ["Ga", "1a", 0.0177, 0.1609, 0.4059], ["Ga", "1a", 0.0405, 0.0774, 0.6989], ["Ga", "1a", 0.1148, 0.2237, 0.1156], ["Ga", "1a", 0.1475, 0.2975, 0.8168], ["Ga", "1a", 0.1812, 0.3713, 0.5194], ["Ga", "1a", 0.2198, 0.4449, 0.2231], ["Ga", "1a", 0.2599, 0.5225, 0.9256], ["Ga", "1a", 0.2938, 0.5942, 0.6295], ["Ga", "1a", 0.3386, 0.6636, 0.334], ["Ga", "1a", 0.3704, 0.7435, 0.0373], ["Ga", "1a", 0.4067, 0.8224, 0.7366], ["Ga", "1a", 0.4372, 0.8952, 0.4421], ["Ga", "1a", 0.482, 0.9686, 0.1477], ["Ga", "1a", 0.5194, 0.041, 0.8449], ["Ga", "1a", 0.573, 0.1292, 0.5289], ["Ga", "1a", 0.605, 0.1901, 0.2831], ["Ga", "1a", 0.6293, 0.2587, 0.9705], ["Ga", "1a", 0.6667, 0.3339, 0.6692], ["Ga", "1a", 0.7044, 0.3786, 0.3759], ["Ga", "1a", 0.7416, 0.4822, 0.0754], ["Ga", "1a", 0.7755, 0.5571, 0.7779], ["Ga", "1a", 0.8087, 0.6281, 0.4793], ["Ga", "1a", 0.8485, 0.6998, 0.1887], ["Ga", "1a", 0.8888, 0.7797, 0.8882], ["Ga", "1a", 0.9213, 0.8525, 0.5898], ["Ga", "1a", 0.9612, 0.9253, 0.2972], ["As", "1a", 0.0252, 0.804, 0.0298], ["As", "1a", 0.0615, 0.8817, 0.7291], ["As", "1a", 0.0897, 0.9627, 0.4333], ["As", "1a", 0.1371, 0.0294, 0.1391], ["As", "1a", 0.1745, 0.1032, 0.8408], ["As", "1a", 0.2103, 0.1797, 0.5378], ["As", "1a", 0.2466, 0.2488, 0.259], ["As", "1a", 0.2868, 0.3262, 0.9562], ["As", "1a", 0.3226, 0.3991, 0.6586], ["As", "1a", 0.368, 0.4664, 0.363], ["As", "1a", 0.3983, 0.5482, 0.066], ["As", "1a", 0.4342, 0.6257, 0.7666], ["As", "1a", 0.4671, 0.6983, 0.4716], ["As", "1a", 0.5096, 0.7718, 0.1768], ["As", "1a", 0.5456, 0.8452, 0.8783], ["As", "1a", 0.5833, 0.927, 0.577], ["As", "1a", 0.6216, 0.9983, 0.2883], ["As", "1a", 0.6572, 0.0671, 0.9875], ["As", "1a", 0.6947, 0.1435, 0.6832], ["As", "1a", 0.7669, 0.2855, 0.1136], ["As", "1a", 0.8032, 0.3612, 0.8104], ["As", "1a", 0.836, 0.4308, 0.5079], ["As", "1a", 0.8742, 0.5021, 0.2193], ["As", "1a", 0.9155, 0.5848, 0.917], ["As", "1a", 0.9494, 0.6567, 0.6188], ["As", "1a", 0.9932, 0.7295, 0.3248], ["N", "1a", 0.7264, 0.2146, 0.3984]], "relaxed_in": "r²SCAN", "starting_structure": "a calculated one from the Open Quantum Materials Database"}, "ground_state": {"method": "r²SCAN", "program": "our DFT code", "energy_above_hull_meV_per_atom": 28, "magnetic_order": "none"}, "notes_on_the_results": {"notes": ["Aligned by the mean electrostatic potential, HSE06's valence-band top lies 0.16 eV below r²SCAN's, and its conduction-band bottom 0.25 eV above r²SCAN's, whose gap is 0.65 eV with the supercell's settings. Unless it is said below, a deep level stays put while those edges move, so its depth changes by that edge's shift.", "At a charge of +1, with one unpaired electron and 64% of the atoms' spin on four As and one N, it has 4 As at 2.13 to 2.19 Å, where Ga had 4 As at 2.44 Å. At a charge of 0, it has 4 As at 2.15 to 2.23 Å, where Ga had 4 As at 2.44 Å. At a charge of −1, with one unpaired electron and 59% of the atoms' spin on one N and one As, it has 3 As at 1.93 to 2.27 Å, where Ga had 4 As at 2.44 Å (of which 1 As is now 3.35 Å away), and lies 1.1 Å off the site. At a charge of −2, it has 2 As at 1.84 Å, where Ga had 4 As at 2.44 Å (of which 2 As are now 2.94 to 3.58 Å away), and lies 1.5 Å off the site.", "These energies put the crystal 28 meV per atom above its competing phases of other formulas, which is within the functional's error, so it is taken as level with them, which narrows the chemical potentials' range or fixes them.", "At a charge of +1 the defect can capture an electron from the conduction-band bottom, which frees 0.86 eV. The atoms then move, by 1.4 amu^½ Å in mass-weighted distance, and give 0.12 eV to phonons, so the emission peaks at 0.74 eV. By the forces that set off that motion, the phonons' mean energy is 26 meV, and so the Huang–Rhys factor is 4.7. That makes the band 0.13 eV wide at half its height in the cold, and 0.19 eV at 300 K. The two states' parabolas cross 1.1 eV up, which is the classical barrier to capture without light. Any error in HSE06's gap passes into these energies. Stiff modes rule the phonons' mean energy, so the Huang–Rhys factor is a lower bound. In our tests in GaN, this method's emission peaks were 0.15 to 0.9 eV too low.", "That near the conduction-band bottom, and at so high a charge, (−1/−2) may not lie in the gap at all, given the error of the correction for the cell's size.", "A separate search, for the crystal's doping limits, found this defect lower, with a formation energy at the valence-band top of 6.51 eV at a charge of −2, though perhaps on another site. So a stable charge or a level may be missing or wrong here.", "These numbers aren't settled, and are only for information. With the Fermi level at the valence-band top, the formation energy came out at 5.71 eV at a charge of +2.", "The level (0/−1) lies inside r²SCAN's own conduction band, and would leave the gap if it moved with that edge to HSE06's. The level (−1/−2) lies inside r²SCAN's own conduction band, and would leave the gap if it moved with that edge to HSE06's. The charge −1 is stable by only 0.01 eV, which is within this method's error, so it may not be stable at all. Only the nearest neighbours are listed, so longer bonds may be left out.", "The remaining notes are on the crystal's structure and ground state.", "At its size, the gap in r²SCAN is typically 20 to 40% too narrow, by our tests, and can be under half the real one."]}, "run_times": {"this_property": ["Our DFT code, r²SCAN single point (54 atoms, 12 k-points): 3.2 min on 4 vCPUs (Intel Xeon Platinum 8375C).", "Our DFT code, HSE06 single point (54 atoms, 4 k-points): 11 min on 32 vCPUs (AMD EPYC).", "Our DFT code, r²SCAN single point with band energies (54 atoms, 20 k-points, bands at 4 k-points): 61 s on 16 vCPUs (AMD EPYC).", "Our DFT code, r²SCAN DFPT Γ-point phonons, permittivity and Born charges with their ground state (54 atoms, 36 k-points, further k-points of its own for the field's response): 2.4 h on 16 vCPUs (AMD EPYC).", "pydefect, finite-size charge corrections, 20 runs: 1 to 3 s each on 4 vCPUs, summing to 40 s.", "Its runs, timed or not, include those on the perfect crystal, and any on an element, but not those behind its hull of competing phases."]}}